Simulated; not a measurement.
{"formula": "La2Pd3Ge4Si", "space_group": "P-4m2", "property": "optical response and colour of a metal", "method": {"name": "r²SCAN", "program": "dft", "known_error": "In our tests on 21 metals, its reflectance near 633 nm missed the measured one by 4 percentage points in the median, but by 19 to 28 in copper, TiN and AuAl₂, and in an earlier test by 38 in VN."}, "notes": ["The spectrum is that of independent particles, without local fields or spin–orbit coupling. The free electrons' damping isn't calculated, but taken as 0.1 eV. The transitions between bands are smeared by 0.1 eV, and their lifetimes, which would smooth peaks and dips, are left out.", "A reflectance is a flat surface's at normal incidence, and the colour is that of its mirror reflection in daylight. They and ε are means over polarisations. The film is free-standing and has that mean ε, and the sunlight is AM1.5G. The sphere is far smaller than the wavelength, and a value for a range is a mean over photon energy.", "r²SCAN misplaces the f levels of La, so the transitions from or to them are unreliable.", "The lowest plasmon is taken as the first energy at which ε₁ rises through zero with an ε₂ under 2, or under 5 if that zero is sharp. The strongest peak of energy loss can lie far higher. Over 8 eV ε₁ often grazes zero, so the plasmon can be many eV wide, and another zero could have counted. Its energy hasn't been tested against measurement."], "structure": {"cell": {"a": 4.389, "c": 10.132}, "sites": [["La", "2g", 0, 0.5, 0.2523], ["Pd", "1a", 0, 0, 0], ["Pd", "2g", 0, 0.5, 0.624], ["Ge", "1c", 0.5, 0.5, 0.5], ["Ge", "1d", 0, 0, 0.5], ["Ge", "2g", 0, 0.5, 0.8676], ["Si", "1b", 0.5, 0.5, 0]], "relaxed_in": "r²SCAN", "starting_structure": "a calculated one from the Alexandria database"}, "values": {"unscreened_plasma_energy_of_free_electrons_eV": 3.92, "least_unscreened_plasma_energy_over_polarisations_eV": 2.51, "polarisation_of_plasmon_and_onset": "across c", "lowest_plasmon_eV": 13.62, "interband_onset_eV": null, "reflectance_percent": {"450 nm": 50, "550 nm": 54, "633 nm": 54, "650 nm": 55}, "permittivity_at_633_nm": {"ε1": -1.6, "ε2": 18}, "interband_ε2": {"0.5 eV": 65, "0.75 eV": 44, "1 eV": 32, "1.25 eV": 29, "1.5 eV": 23, "2 eV": 18, "3 eV": 13, "5 eV": 8.3}, "plasmonic_quality_−ε1/ε2_at_633_nm": 0.09, "colour_CIELAB": {"L*": 78, "a*": 0, "b*": 3, "C*": 3}, "sunlight_absorbed_by_an_opaque_piece_percent": 41, "daylight_through_a_10_nm_film_percent": 26, "width_of_hyperbolic_range_eV": 0.0, "absorption_of_a_small_sphere_in_water_um2_per_um3": {"400 to 700 nm": 17, "700 to 1350 nm": 5.4}, "mean_interband_ε2_from_800_to_2500_nm": 37}, "ground_state": {"method": "r²SCAN", "program": "dft", "energy_above_hull_meV_per_atom": 73, "magnetic_order": "none"}, "notes_on_the_results": {"notes": ["The free electrons' plasma energy is 3.92 eV (4.5 across c and 2.5 along c). The plasmon is given for light polarised across c, where the crystal conducts best. With the transitions between bands, the lowest plasmon lies at 13.62 eV, where that polarisation's ε₁ rises through zero and ε₂, with the free electrons' part, is 1.0.", "For light polarised across c, the ε₂ of the transitions between bands is already over 1 at 0.3 eV, the lowest energy that is looked at, so no onset is given. A clear window, in which it stays under 1 just above the plasmon, is looked for only where the plasmon lies under 5 eV.", "At 633 nm, by axis, ε is −4.2 + 18i across c and 3.5 + 18i along c. Depending on the polarisation, it reflects 57% across c and 49% along c, a contrast of 8 points.", "The absorption of a small sphere of it in water has no strong, clear peak between 0.5 and 5 eV, but rises to 58 μm² per μm³ by 5 eV. The sphere's plasmon needs ε₁ near −3.5 and a small ε₂.", "From 1.27 eV to 3.93 eV, ε₁ is negative for one polarisation and positive for another, and that is the widest of several such stretches. But to count as hyperbolic it has to be larger in size than ε₂ in both, and no such range is 0.05 eV wide. Within that stretch it comes nearest at 1.44 eV, where ε is −13 + 27i across c and 5.2 + 21i along c."]}, "run_times": {"this_property": ["r²SCAN single point with independent-particle optics (10 atoms, 294 k-points, 147-point k-mesh for the optics, 165 bands, k·p interpolation between the k-points): 1.8 min on 4 vCPUs (AMD EPYC)."]}}